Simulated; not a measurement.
{"formula": "Cs3RhO3", "space_group": "Cmcm", "property": "electric field gradients and quadrupole couplings", "method": {"name": "r²SCAN+rVV10", "program": "dft", "known_error": "In our tests on 74 crystals, 83 quadrupole couplings of various elements lay typically 10% from the measured ones, and within 25% four times in five, though small ones can be far off."}, "notes": ["The gradients are for atoms at rest. Vzz is the tensor's principal value of largest size. A coupling is the size of eQVzz/h, for the isotope's tabulated quadrupole moment Q (Stone, IAEA, INDC(NDS)-0833, 2021). A site's number counts its element's sites in the structure's order."], "caution": "The crystal's structure or ground state is in some doubt; see the notes after the results.", "values": {"sites": {"Cs1": {"Vzz_1e21_V_per_m2": -11.1, "asymmetry": 0.15, "isotope": "133Cs", "quadrupole_coupling_size_MHz": 0.918, "highest_NQR_line_MHz": 0.196}, "Cs2": {"Vzz_1e21_V_per_m2": 11.8, "asymmetry": 0.49, "isotope": "133Cs", "quadrupole_coupling_size_MHz": 0.978, "highest_NQR_line_MHz": 0.204}, "Rh": {"Vzz_1e21_V_per_m2": -41.0, "asymmetry": 0.1}, "O1": {"Vzz_1e21_V_per_m2": -11.3, "asymmetry": 0.66, "Vzz_axis": "along c", "isotope": "17O", "quadrupole_coupling_size_MHz": 6.97, "highest_NQR_line_MHz": 1.95}, "O2": {"Vzz_1e21_V_per_m2": -12.7, "asymmetry": 0.5, "Vzz_axis": "along c", "isotope": "17O", "quadrupole_coupling_size_MHz": 7.84, "highest_NQR_line_MHz": 2.25}}}, "structure": {"cell": {"a": 9.601, "b": 11.923, "c": 6.056}, "sites": [["Cs", "4c", 0, 0.11, 0.25], ["Cs", "8g", 0.1953, 0.3868, 0.25], ["Rh", "4c", 0, 0.7079, 0.25], ["O", "4c", 0, 0.8626, 0.25], ["O", "8g", 0.1688, 0.636, 0.25]], "relaxed_in": "r²SCAN+rVV10", "starting_structure": "a calculated one from the Alexandria database"}, "ground_state": {"method": "r²SCAN+rVV10", "program": "dft", "energy_above_hull_meV_per_atom": 16, "magnetic_order": "none"}, "notes_on_the_results": {"notes": ["By Löwdin's projections, O1's p orbital along the axis of Vzz holds 1.80 electrons, and the two across it 1.51 each on average; O2's p orbital along the axis of Vzz holds 1.81 electrons, and the two across it 1.51 each on average. These counts move charge from anions to cations, so they compare only between sites with like neighbours, and to about 0.03 electron. In our tests such counts followed large changes of a gradient, but not always those of about 10%.", "The remaining notes are on the crystal's structure and ground state.", "The crystal's relaxation began in space group P2_1/m with 14 atoms in the primitive cell, and ended within 0.03 Å of the higher symmetry of space group Cmcm.", "In our tests on compounds of Rh, Ir, Pd, Pt or Au with oxygen or a halogen, so narrow a gap in r²SCAN+rVV10 was typically 45 to 65% narrower than HSE06's, which may itself be too wide."]}, "run_times": {"this_property": ["r²SCAN+rVV10 single point with electric field gradients (14 atoms, 120 k-points): 10 s on 16 vCPUs (Intel Xeon).", "r²SCAN+rVV10 single point (14 atoms, 120 k-points): 9 s on 16 vCPUs (Intel Xeon).", "Together these used 5.1 vCPU-minutes."]}}